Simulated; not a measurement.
{"formula": "Zr5Ru4Rh", "space_group": "P4/mmm", "property": "plasma frequency and Fermi velocity", "method": {"name": "r²SCAN", "program": "The DFT code and BoltzTraP2 26.3.1", "known_error": "In our tests on 28 metals, its plasma frequencies missed the measured ones by 13% in the median and were mostly too high, most of all in the magnets Fe and FeSn, at 1.7 and 2.6 times the measured."}, "notes": ["BoltzTraP2 interpolated the bands from 13940 irreducible k-points. The sums over the Fermi surface are at 300 K, without spin–orbit coupling. The plasma frequency is Drude's, unscreened. All electrons are taken to have one mean free path λ, which isn't calculated. Correlations that make electrons heavier are left out."], "structure": {"cell": {"a": 3.269, "c": 16.249}, "sites": [["Zr", "1a", 0, 0, 0], ["Zr", "2g", 0, 0, 0.1999], ["Zr", "2g", 0, 0, 0.3994], ["Ru", "2h", 0.5, 0.5, 0.1002], ["Ru", "2h", 0.5, 0.5, 0.3008], ["Rh", "1d", 0.5, 0.5, 0.5]], "relaxed_in": "r²SCAN", "starting_structure": "a calculated one from the Alexandria database"}, "values": {"plasma_frequency_eV": 4.0, "rms_fermi_velocity_1e5_m_per_s": 5.27, "resistivity_times_mean_free_path_1e-16_ohm_m2": 17.6, "lowest_plasma_frequency_eV": 3.71, "highest_plasma_frequency_eV": 4.13, "resistivity_times_mean_free_path_along_best_axis_1e-16_ohm_m2": 16.3, "resistivity_times_mean_free_path_along_worst_axis_1e-16_ohm_m2": 20.8}, "ground_state": {"method": "r²SCAN", "program": "dft", "energy_above_hull_meV_per_atom": 16, "magnetic_order": "none"}, "notes_on_the_results": {"notes": ["The plasma frequency is 4.13 eV in the ab plane and 3.71 along c, with a root mean square of 4.00. On their own k-mesh, these sums have 0.38 states per eV and atom at the Fermi level.", "The resistivity times λ is 16.3 × 10⁻¹⁶ Ω m² in the ab plane and 20.8 along c, with a harmonic mean of 17.6."]}, "run_times": {"this_property": ["r²SCAN single point with band energies (10 atoms, 288 k-points, bands at 56 k-points): 17 s on 4 vCPUs (AMD EPYC).", "r²SCAN single point with band energies, 29 runs (10 atoms, 288 k-points): from 11 s (bands at 128 k-points) to 30 s (bands at 1,072 k-points) on 16 vCPUs (AMD EPYC), summing to 12 min.", "BoltzTraP2, band interpolation and Boltzmann transport, 5 runs (10 atoms, 10 bands): from 5 s (128 irreducible k-points) to 29 s (1,890 irreducible k-points) on 4 vCPUs (AMD EPYC), summing to 55 s.", "BoltzTraP2, band interpolation and Boltzmann transport, 2 runs (10 atoms, 10 bands): 2.7 min (5,046 irreducible k-points) and 25 min (13,940 irreducible k-points) on 32 vCPUs (AMD EPYC).", "Together these used 18 vCPU-hours."]}}